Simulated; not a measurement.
{"formula": "Cs3Rb3CaCl8", "space_group": "R-3m", "property": "Bader charges", "method": {"name": "r²SCAN+rVV10, with Bader's analysis of the density", "program": "our DFT code", "known_error": "In our tests on over 100 crystals, our DFT code's and VASP's mean charges of an element differed by 0.01 e in the median, and by about 0.3 e at most, in perchlorates, where our DFT code's match a calculation with all the electrons."}, "notes": ["A Bader charge is not an oxidation state: in a salt it's usually smaller, and in an alloy it also counts how the atoms share the space.", "Our own script averages the atoms' charges, and gives any maximum of the density on a bond between two like atoms of a non-metal or metalloid to those atoms.", "The remaining notes are on the crystal's structure and ground state.", "The gap of a halide in r²SCAN+rVV10 is typically 25 to 35% too narrow, by our tests."], "structure": {"cell": {"a": 9.254, "c": 23.723}, "sites": [["Cs", "9d", 0.5, 0, 0.5], ["Rb", "9e", 0.5, 0, 0], ["Ca", "3a", 0, 0, 0], ["Cl", "6c", 0, 0, 0.2559], ["Cl", "18h", 0.1417, 0.8583, 0.0664]], "relaxed_in": "r²SCAN+rVV10", "starting_structure": "a calculated one from the Alexandria database"}, "values": {"mean_charges_e": {"Cs": 0.86, "Rb": 0.86, "Ca": 1.6, "Cl": -0.85}, "mean_basin_volumes_Å3": {"Cs": 38.6, "Rb": 28.5, "Ca": 13.3, "Cl": 37.6}}, "ground_state": {"method": "r²SCAN+rVV10", "program": "our DFT code", "energy_above_hull_meV_per_atom": 40, "magnetic_order": "none"}, "notes_on_the_results": {"notes": ["The basins leave out 12% of the cell, where the density is under 0.001 electrons per bohr³."]}, "run_times": {"this_property": ["Our DFT code, r²SCAN+rVV10 single point with Bader charges (15 atoms, 4×4×4 k-mesh): 50 s on 4 vCPUs (Intel Xeon)."]}}